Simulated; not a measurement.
{"formula": "Li2MnO3", "space_group": "C2/m", "property": "lattice thermal conductivity", "of": {"temperature_K": 600}, "method": {"name": "the phonons' Boltzmann equation with three-phonon, four-phonon and isotope scattering but none by spins, and wave-like tunnelling between branches, on forces from r²SCAN+U", "program": "The DFT code, phono3py 4.13 and FourPhonon 1.3, with our own scripts for the force constants", "known_error": "In our test of r²SCAN near 300 K on 7 crystals with such strongly damped phonons, it was typically a factor of 1.4 from the measured value, and mostly too low. None of those was a metal or a magnet, or held hydrogen."}, "notes": ["The conductivity is a mean over directions, for the perfect lattice as it is at 0 K, whether or not that survives to this temperature.", "The force constants were fitted to the forces in 58 randomly displaced supercells, with Born charges found by perturbation theory with PBEsol+U, on the crystal as relaxed in that, with a U of 3.9 eV on Mn.", "The forces are those of the antiferromagnetic state that was calculated, at 0 K. Heat that the spins carry is left out, and so is their scattering of phonons. That scattering would lower the lattice's part, above all where the spins are disordered. In our test at 300 K, MnF₂, MnO and MnTe, and NiO and Fe₂O₃ with a U, came out at 0.7 to 1.4 times their measured conductivities, but Cr₂O₃ at 3.4 times.", "The strongest bonds set the cubic forces' share, which says little of a loosely held atom.", "The carriers' medians are weighted by the heat that each mode carries, and that of the free path needn't be the product of the other two. These medians follow whichever modes still carry the heat, so more scattering can raise them.", "Branches are counted from the lowest at each wavevector.", "The phonons' mesh has 810 wavevectors, and a listed mode's share of the heat is that of all its equivalent wavevectors together. The modes nearest Γ also stand for the longer waves that the mesh misses, so their shares, and those of the lowest frequencies, depend on the mesh. The four-phonon rates are sampled at random, so the lifetime and share of a mode that is scattered mostly that way can be far off.", "Tunnelling between branches is in the conductivity, and is left out of the shares of the heat and of the medians.", "An element's sites are numbered in the order in which the structure lists them.", "The heat capacity and the diffusivity too are the vibrations' alone.", "Wavevectors q are in the reciprocal axes of the conventional cell.", "The remaining notes are on the crystal's structure and ground state.", "In our tests on oxides, the gap in r²SCAN with a U missed measured ones by 0.5 eV on average, and was about as often too wide as too narrow.", "r²SCAN+U can choose the wrong magnetic order, or give one to a crystal that really has none."], "caution": "Some of these results are doubtful; see the notes after them.", "structure": {"cell": {"a": 4.919, "b": 8.507, "c": 5, "beta": 109.42}, "sites": [["Li", "2a", 0, 0, 0], ["Li", "2d", 0, 0.5, 0.5], ["Li", "4g", 0, 0.3389, 0], ["Mn", "4h", 0, 0.1671, 0.5], ["O", "4i", 0.2191, 0, 0.7272], ["O", "8j", 0.2461, 0.1785, 0.2761]], "relaxed_in": "r²SCAN+U (U = 1.7 eV on Mn)", "starting_structure": "a measured one from the Crystallography Open Database"}, "values": {"conductivity_W_per_m_K": 4.7, "conductivity_by_axis_W_per_m_K": {"a": 5.5, "b": 5.2, "c": 3.6}, "principal_conductivities_W_per_m_K": [3.4, 5.2, 5.5], "isotopically_pure_conductivity_W_per_m_K": 4.7, "conductivity_in_100_nm_grains_W_per_m_K": 4.1, "conductivity_by_axis_within_one_100_nm_grain_W_per_m_K": {"a": 4.8, "b": 4.6, "c": 3.1}, "frequency_below_which_heat_is_carried_in_100_nm_grains_cm-1": {"50%": 136, "90%": 481}, "percent_of_heat_by_the_lowest_three_branches_in_100_nm_grains": 80, "lattice_thermal_diffusivity_mm2_per_s": 1.0, "isochoric_heat_capacity_MJ_per_m3_K": 4.6, "heat_carriers": {"median_free_path_nm": 11, "median_speed_km_per_s": 5.0, "median_lifetime_ps": 1.9, "percent_of_heat_capacity_that_carries_half_the_heat": 0.79}, "frequency_below_which_heat_is_carried_cm-1": {"50%": 125, "90%": 397}, "percent_of_heat_by_frequency_cm-1": {"0 to 100": 38, "100 to 200": 44, "200 to 300": 4, "300 to 400": 4, "400 to 500": 2, "500 to 600": 4, "over 600": 4}, "percent_of_heat_by_branch": {"1": 15, "2": 39, "3": 29, "4": 0, "5": 1, "6": 1, "7 to 36": 15}, "modes_that_carry_the_most_heat": [{"branch": 3, "at": "q = (1/9, 0, 0)", "equivalent_wavevectors": 2, "frequency_cm-1": 70, "speed_km_per_s": 8.7, "lifetime_ps": 9.2, "percent_of_heat": 3.3}, {"branch": 2, "at": "q = (0, 1/5, 0)", "equivalent_wavevectors": 2, "frequency_cm-1": 43, "speed_km_per_s": 5.4, "lifetime_ps": 16, "percent_of_heat": 2.4}, {"branch": 2, "at": "q = (0, 1/5, 1/9)", "equivalent_wavevectors": 4, "frequency_cm-1": 59, "speed_km_per_s": 5.3, "lifetime_ps": 9.8, "percent_of_heat": 2.3}, {"branch": 3, "at": "q = (0, 1/5, 0)", "equivalent_wavevectors": 2, "frequency_cm-1": 70, "speed_km_per_s": 8.8, "lifetime_ps": 6.0, "percent_of_heat": 2.3}, {"branch": 3, "at": "q = (1/9, 1/5, −1/9)", "equivalent_wavevectors": 4, "frequency_cm-1": 100, "speed_km_per_s": 8.3, "lifetime_ps": 4.0, "percent_of_heat": 2.3}, {"branch": 1, "at": "q = (1/9, 0, −1/9)", "equivalent_wavevectors": 2, "frequency_cm-1": 47, "speed_km_per_s": 5.2, "lifetime_ps": 15, "percent_of_heat": 2.0}, {"branch": 2, "at": "q = (1/9, 1/5, 0)", "equivalent_wavevectors": 4, "frequency_cm-1": 61, "speed_km_per_s": 5.4, "lifetime_ps": 8.1, "percent_of_heat": 2.0}, {"branch": 3, "at": "q = (0, 0, 1/9)", "equivalent_wavevectors": 2, "frequency_cm-1": 60, "speed_km_per_s": 7.5, "lifetime_ps": 7.2, "percent_of_heat": 1.9}], "heat_capacity_weighted_anharmonic_linewidth_percent_of_frequency": 7.0, "that_linewidth_without_four_phonon_scattering_percent": 2.6, "cubic_forces_at_classical_thermal_displacements_percent_of_harmonic": 22, "four_phonon_percent_of_heat_carrying_phonons_scattering": 19, "tunnelling_percent_of_conductivity": 18}, "ground_state": {"method": "r²SCAN+U", "program": "dft", "energy_above_hull_meV_per_atom": 0, "magnetic_order": "antiferromagnetic", "kind_of_order_is_decided_in_this_method": false}, "notes_on_the_results": {"notes": ["The direction of the lowest principal value lies 1° from the normal to a and b.", "The conductivity would be 33% higher without four-phonon scattering, and unchanged in the relaxation-time approximation.", "Our own correction for the longest sound waves, which phono3py's mesh samples poorly, gives 10% of the conductivity.", "The grains' walls are taken to scatter every phonon. The conductivity in grains includes 0.84 W/(m K) of tunnelling, which was calculated again with the walls' scattering added to the modes' widths. The values by axis within one grain include tunnelling.", "Tunnelling isn't calculated again for the mean values without four-phonon scattering and with one isotope of each element, but is held at 0.84 W/(m K).", "By the fitted force constants, the lowest optical mode at Γ is 205 cm⁻¹, with 91% of its kinetic energy on Li (60% on Li3 and 31% on Li1); and the lowest mode of the waves that double the cell, at q = (0, 0, 1/2), is 97 cm⁻¹, moving the atoms mostly along b, with 55% of its kinetic energy on Mn and 41% on O (27% on O2 and 14% on O1). A mode can be low because its atoms are heavy, so these shares needn't show which atom is held most loosely.", "At 600 K its phonons are strongly damped. Heat then also shifts their frequencies, which is left out, and can change the value by a third or more.", "A separate calculation of its harmonic spectrum, by frozen waves, found no imaginary mode at its own wavevectors.", "The remaining notes are on the crystal's structure and ground state.", "The magnetic order is undecided, since the lowest states are too close to rank with confidence.", "The gap depends on the order: in r²SCAN+U and on the same k-points, another state, with a net moment of 3.0 μB per formula unit, has a gap that is 0.29 eV narrower."]}, "run_times": {"this_property": ["Drawing of randomly displaced supercells: 3 s on 4 vCPUs (AMD EPYC).", "r²SCAN+U single point, 62 runs (spin-polarised): from 10 s (72 atoms, 6 k-points) to 40 s (120 atoms, 2×2×2 k-mesh) on 16 vCPUs (AMD EPYC), summing to 23 min.", "PBEsol+U single point (24 atoms, 50 k-points, spin-polarised): 10 s on 4 vCPUs (AMD EPYC).", "PBEsol+U single point (24 atoms, 216 k-points, spin-polarised): 13 s on 16 vCPUs (AMD EPYC).", "PBEsol+U relaxation (24 atoms, 50 k-points, spin-polarised, 5 steps): 8 s on 16 vCPUs (AMD EPYC).", "PBEsol+U single point with band energies, 3 runs (24 atoms, 216 k-points, spin-polarised): from 16 s (bands at 58 k-points) to 18 s (bands at 110 k-points) on 16 vCPUs (AMD EPYC), summing to 51 s.", "PBEsol+U DFPT permittivity and Born charges with their ground state (24 atoms, 96 k-points, further k-points of its own for the field's response, spin-polarised): 20 s on 16 vCPUs (AMD EPYC).", "phono3py and FourPhonon, phonon Boltzmann transport with three-phonon scattering and randomly sampled four-phonon processes, after a fit of force constants to given forces (12 atoms, 810 three-phonon q-points): 7.8 min on 16 vCPUs (AMD EPYC).", "Together these used 8.6 vCPU-hours."]}}